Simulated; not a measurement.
{"formula": "Y3Fe5O12", "space_group": "Ia-3d", "property": "sound speeds, the Debye temperature, and rough estimates of the thermal conductivity", "method": {"name": "Christoffel's equation for sound, starting from the crystal as relaxed in BEEF-vdW", "program": "VASP 6.6.1", "in_general": "The elastic constants, from strained cells in the ground state's own method, give the speeds and the Debye temperature. Cahill's model gives the conductivity of a glass, and Slack's formula a rough one for the crystal, with no scattering calculated and the anharmonicity guessed from Poisson's ratio. In our test on 51 measured crystals, with r²SCAN's elastic constants, Slack's was typically off by a factor of 2.6, either way. The ground state's own program gives the stresses. Our own scripts fit the elastic constants to them, and apply the published formulas."}, "values": {"longitudinal_sound_speed_of_a_polycrystal_in_km/s": null, "shear_sound_speed_of_a_polycrystal_in_km/s": null, "Debye_mean_of_the_sound_speeds_in_km/s": null, "highest_sound_speed_in_any_direction_in_km/s": null, "lowest_sound_speed_in_any_direction_in_km/s": null, "acoustic_impedance_of_a_polycrystal_in_MRayl": null, "Debye_temperature_from_the_elastic_constants_in_K": null, "least_lattice_thermal_conductivity_at_300_K_by_Cahill's_model_in_W/(m_K)": null, "lattice_thermal_conductivity_at_300_K_by_Slack's_formula_in_W/(m_K)": null}, "structure": {"cell": {"a": 12.483}, "sites": [["Y", "24c", 0.125, 0, 0.25], ["Fe", "16a", 0, 0, 0], ["Fe", "24d", 0.375, 0, 0.25], ["O", "96h", 0.0269, 0.0566, 0.6509]], "relaxed_in": "BEEF-vdW", "starting_structure": "a measured one from the Crystallography Open Database"}, "notes_on_the_results": {"notes": ["Sound, from the elastic constants by VASP's BEEF-vdW: not settled, since a strained cell's calculation failed."]}, "run_times": {"this_calculation": ["The learned potential PET-OMat, finite-difference Hessian to precondition DFT's relaxation, 2 runs (80 atoms): 21 to 22 s each on 4 vCPUs (AMD EPYC).", "VASP, BEEF-vdW relaxation in a fixed cell for the elastic constants (80 atoms, 4×4×4 k-mesh, spin-polarised, 3 steps): 5.5 h on 32 vCPUs (AMD EPYC).", "VASP, BEEF-vdW relaxation in a fixed cell for the elastic constants, unfinished (80 atoms, 4×4×4 k-mesh, spin-polarised): 10 h on 32 vCPUs (Intel Xeon).", "Together these used 496 vCPU-hours."]}}